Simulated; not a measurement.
{"formula": "FePd2Pt", "space_group": "P4/mmm", "property": "relaxed structure and formation energy", "method": {"name": "r²SCAN", "program": "dft", "known_error": "On magnetic metals in our tests, it missed measured formation enthalpies by 0.08 eV per atom and volumes by 2% on average. Its competing phases and elements may have used any of our builds. Put on one zero, their energies agreed within 0.13 meV per atom in nine of ten, but about one magnetic run in fifty ended in another state."}, "notes": ["A learned potential took the relaxation's first steps, and DFT finished it. No distortion of lower symmetry was looked for, except any that an order of spins or orbitals brings, so the crystal may be unstable against one.", "The values with spin–orbit coupling rest on a further run, with no atom moved and the spins started along c. All the others leave it out.", "The hull is built from a list of measured and predicted phases of these elements, in the same method. Most of those were relaxed by a learned potential and then loosely by DFT, which in a few left the potential's cell as it was.", "In our tests the cohesive energies of 22 transition metals missed by 0.4 eV per atom on average, and a compound carries its elements' errors in proportion.", "The states at the Fermi level are averaged over about 0.1 eV.", "The formation energy is relative to ferromagnetic bcc Fe, fcc Pd (ferromagnetic in r²SCAN, unlike the real metal; the moments lower that metal by about 10 meV per Pd atom) and fcc Pt.", "Our list of phases has no other structure of this formula, so none was compared.", "r²SCAN puts the magnetic metals Cr, Fe and Co too low in energy beside many of their compounds, so one that has been made can seem unstable, most of all where that element is among its competing phases. In our tests, the formation energies of CoSb, Co₂P, Zr₂Co, HfCo₂, FeGe, FeSi and Cr₃Si lay about 0.1 to 0.2 eV per atom above measured ones, but those of Pt's alloys with Cr or Fe (CrPt₃, FePt, FePt₃ and Fe₃Pt) lay about as far below.", "r²SCAN can give a metal moments that are too large, or that the real one lacks, and can choose the wrong order."], "caution": "Some of these results are doubtful; see the notes after them.", "values": {"formation_energy_eV_per_atom": -0.136, "energy_above_hull_meV_per_atom": 77, "cohesive_energy_eV_per_atom": 4.77, "band_gap_eV": 0.0, "states_at_fermi_level_per_eV_per_atom": 0.67, "unenhanced_sommerfeld_coefficient_mJ_per_K2_per_mol_of_atoms": 1.57, "density_g_per_cm3": 13.35, "volume_Å3_per_atom": 14.42, "magnetic_order": "ferromagnetic", "kind_of_order_is_decided_in_this_method": false, "net_moment_μB_per_formula_unit": 4.04, "formation_energy_with_spin_orbit_eV_per_atom": -0.131, "band_gap_with_spin_orbit_eV": 0.0, "states_at_fermi_level_with_spin_orbit_per_eV_per_atom": 0.75, "dimensions_of_bonding": 3, "is_polar": false, "nearest_neighbours_Å": {"Fe–Pd": 2.64, "Pt–Pt": 2.73}, "neighbours": {"Fe": "8 Pd at 2.64 Å and 4 Fe at 2.73 Å [cuboctahedron]", "Pd": "4 Fe at 2.64 Å, 4 Pd at 2.73 Å and 4 Pt at 2.83 Å [cuboctahedron]", "Pt": "4 Pt at 2.73 Å and 8 Pd at 2.83 Å [cuboctahedron]"}, "shortest_distances_of_other_pairs_Å": {"Fe–Pt": 3.87}, "lowest_mixture_of_other_formulas": [{"formula": "Fe2Pd7", "space_group": "Fmmm", "share_of_atoms": 0.5, "formation_energy_eV_per_atom": -0.157, "structure_is_by_analogy": true}, {"formula": "FePdPt2", "space_group": "P4/mmm", "share_of_atoms": 0.444, "formation_energy_eV_per_atom": -0.261, "structure_is_by_analogy": true}, {"formula": "FePt", "space_group": "P4/mmm", "share_of_atoms": 0.056, "formation_energy_eV_per_atom": -0.341, "structure_is_from": "the Materials Project"}], "energy_above_that_mixture_meV_per_atom": 77}, "structure": {"cell": {"a": 2.731, "c": 7.734}, "sites": [["Fe", "1a", 0, 0, 0], ["Pd", "2h", 0.5, 0.5, 0.2328], ["Pt", "1b", 0, 0, 0.5]], "relaxed_in": "r²SCAN", "before_relaxation": {"source": "a calculated one from the Alexandria database", "space_group": "P4/mmm", "cell": {"a": 2.752, "c": 7.769}, "sites": [["Fe", "1a", 0, 0, 0], ["Pd", "2h", 0.5, 0.5, 0.2324], ["Pt", "1b", 0, 0, 0.5]]}}, "notes_on_the_results": {"notes": ["The magnetic order is undecided, since the lowest states are too close to rank with confidence."]}, "run_times": {"relaxation_and_ground_state": ["The learned potential PET-OMat, first guess at the structure, which DFT may not use (4 atoms): 8 s on 4 vCPUs (Intel Xeon).", "r²SCAN single point, 13 runs: from 4 s (4 atoms, 144 k-points, spin-polarised) to 24 s (8 atoms, 400 k-points, spin-polarised, light settings) on 4 vCPUs (Intel Xeon), summing to 3.0 min.", "r²SCAN single point, 4 runs (spin-polarised): from 12 s (8 atoms, 1,734 k-points) to 44 s (16 atoms, 250 k-points, light settings) on 16 vCPUs (Intel Xeon), summing to 1.7 min.", "r²SCAN relaxation (4 atoms, 726 k-points, spin-polarised, 6 steps): 25 s on 4 vCPUs (Intel Xeon).", "r²SCAN relaxation, 5 runs (spin-polarised): from 11 s (8 atoms, 384 k-points, 6 steps) to 37 s (16 atoms, 192 k-points, 7 steps) on 16 vCPUs (Intel Xeon), summing to 1.7 min.", "r²SCAN single point with band energies (4 atoms, 3,468 k-points, bands at 333 k-points, spin-polarised): 13 s on 16 vCPUs (Intel Xeon).", "r²SCAN single point with density of states (4 atoms, 2,250 k-points, spin-polarised): 33 s on 4 vCPUs (Intel Xeon).", "r²SCAN+SOC single point with density of states (4 atoms, 2,250 k-points): 20 s on 16 vCPUs (Intel Xeon).", "Together these used 79 vCPU-minutes."]}}